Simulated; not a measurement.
{"formula": "Ti2TaSe6", "space_group": "P-31m", "property": "electric field gradients and quadrupole couplings", "method": {"name": "r²SCAN+rVV10", "program": "dft", "known_error": "In our tests on 74 crystals, 83 quadrupole couplings of various elements lay typically 10% from the measured ones, and within 25% four times in five, though small ones can be far off."}, "notes": ["The gradients are for atoms at rest. Vzz is the tensor's principal value of largest size. A coupling is the size of eQVzz/h, for the isotope's tabulated quadrupole moment Q (Stone, IAEA, INDC(NDS)-0833, 2021).", "Spin–orbit coupling is left out, which can move the gradients at and beside Ta. In our tests it moved some heavy elements' by next to nothing, and Bi's in Bi₂Se₃ by over half."], "caution": "Some of these results are doubtful; see the notes after them.", "values": {"sites": {"Ti": {"Vzz_1e21_V_per_m2": -3.02, "asymmetry": 0.0, "Vzz_axis": "along c", "isotope": "49Ti", "quadrupole_coupling_size_MHz": 18.0, "highest_NQR_line_MHz": 3.86}, "Ta": {"Vzz_1e21_V_per_m2": -13.4, "asymmetry": 0.0, "isotope": "181Ta", "quadrupole_coupling_size_MHz": 1027, "highest_NQR_line_MHz": 220}, "Se": {"Vzz_1e21_V_per_m2": -2.95, "asymmetry": 0.56}}}, "structure": {"cell": {"a": 6.11, "c": 6.159}, "sites": [["Ti", "2c", "1/3", "2/3", 0], ["Ta", "1a", 0, 0, 0], ["Se", "6k", 0.3353, 0, 0.2532]], "relaxed_in": "r²SCAN+rVV10", "starting_structure": "a guess, made by putting other elements into another crystal's structure, and relaxing or resizing it with learned potentials"}, "ground_state": {"method": "r²SCAN+rVV10", "program": "dft", "energy_above_hull_meV_per_atom": 0, "magnetic_order": "none"}, "notes_on_the_results": {"notes": ["At Ta and Se, a coarser mesh of k-points may change the gradient by up to a quarter, or by 0.04 × 10²¹ V/m² where it is small.", "The remaining notes are on the crystal's structure and ground state.", "Learned potentials relaxed some other structures of this formula and put them higher, and DFT didn't calculate them, so one may still be lower."]}, "run_times": {"this_property": ["r²SCAN+rVV10 single point with electric field gradients, 2 runs (9 atoms): 16 s (1,200 k-points) and 22 s (2,548 k-points) on 16 vCPUs (AMD EPYC)."]}}